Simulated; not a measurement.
{"formula": "Na2NiRhF8", "space_group": "Cmmm", "property": "magnetic ordering temperature, exchange couplings and magnons", "method": {"name": "r²SCAN+U (U = 2.4 eV on Ni) fit to collinear orders' energies, with a classical Monte Carlo", "program": "The DFT code and UppASD 6.0.2", "known_error": "On oxides and fluorides with a U it was mostly too low, and came within a quarter of the measured ordering temperature for 7 of 9 in our first test but only 1 of 11 in a second, where it gave 0.1 to 2 times the measured one, and it was far too high for a ferromagnetic iodide."}, "notes": ["These values belong to the calculated collinear order, which may well not be the real one, and another order would have others.", "The couplings are from the energies of collinear orders, with the relaxed crystal held. 15 runs were made, in cells of up to 24 atoms. The k-meshes have 54 to 108 points.", "The magnons are from linear spin-wave theory without anisotropy.", "The Curie–Weiss temperature is much rougher than an ordering temperature, and can have the wrong sign where couplings compete.", "A coupling's neighbours are the number of such pairs that an atom of its first site has, on average.", "With a U the couplings and magnons may still be too strong. Classical spins order too low, which can hide that in the temperature.", "The remaining notes are on the crystal's structure and ground state.", "r²SCAN+U can choose the wrong magnetic order, or give one to a crystal that really has none."], "caution": "Some of these results are doubtful; see the notes after them.", "values": {"neel_temperature_K": 11, "mean_field_temperature_K": 25, "curie_weiss_temperature_K": 15, "model_keeps_the_order": true, "magnon_bandwidth_meV": 18, "fastest_magnon_speed_km_per_s": 1.4, "slowest_magnon_speed_km_per_s": 0.54, "mean_spins_with_what_they_induce_μB": {"Ni": 2.0, "Rh": 1.0}, "chief_couplings": [{"pair": "Ni–Rh", "distance_Å": 3.19, "neighbours": 2, "spins": "parallel", "J_meV": 2.79}, {"pair": "Ni–Rh", "distance_Å": 5.9, "neighbours": 8, "spins": "opposed", "J_meV": -0.09}, {"pair": "Ni–Ni", "distance_Å": 4.96, "neighbours": 4, "spins": "opposed", "J_meV": -0.03}, {"pair": "Ni–Ni", "distance_Å": 6.39, "neighbours": 2, "spins": "parallel", "J_meV": 0.14}, {"pair": "Rh–Rh", "distance_Å": 6.39, "neighbours": 2, "spins": "parallel", "J_meV": -0.14}]}, "structure": {"cell": {"a": 6.859, "b": 7.176, "c": 6.385}, "sites": [["Na", "4k", 0, 0, 0.2383], ["Ni", "2b", 0.5, 0, 0], ["Rh", "2c", 0.5, 0, 0.5], ["F", "4g", 0.225, 0, 0], ["F", "4h", 0.2242, 0, 0.5], ["F", "8n", 0, 0.3231, 0.2704]], "relaxed_in": "r²SCAN+U (U = 2.4 eV on Ni)", "starting_structure": "a calculated one from the Alexandria database"}, "ground_state": {"method": "r²SCAN+U", "program": "dft", "energy_above_hull_meV_per_atom": 66, "magnetic_order": "antiferromagnetic", "kind_of_order_is_decided_in_this_method": false}, "notes_on_the_results": {"notes": ["They are fitted to E = −Σ J e·e over pairs of unit vectors, so a positive J favours parallel spins. There are 7 couplings, out to 6.9 Å, which take in those of longer bonds. Of the couplings, 2 are too small to tell from none, and taken as none. The fit has no separate term for one bond within that reach, at 6.86 Å, so its coupling is either missing or taken in by others. The fit misses the energies by 0.03 meV per spin, where those energies span 6.3 meV per spin.", "All of one atom's couplings add up to: Ni +6.70, Rh +6.02 meV. In such a sum each counts as positive where it favours this order. In the model, parallel spins lie 0.78 meV per spin above this order, with the structure held.", "In the model this order is stable against every small turn, so no spiral, canting or other order lies lower.", "With the same couplings, quantum spins that all had one S would have mean-field and Curie–Weiss temperatures (S + 1)/S times as large as these classical ones. But the model's moments differ in size, and if the real spins do too, no such factor holds.", "The remaining notes are on the crystal's structure and ground state.", "The magnetic order is undecided, since the lowest states are too close to rank with confidence.", "The crystal has moments on Rh, which has no U, and in our tests on such compounds so narrow a gap in r²SCAN+U was typically a seventh of HSE06's.", "The ground state leaves out spin–orbit coupling, which is strong on Rh, and can change or remove the moments, and with them the order and any gap."]}, "run_times": {"this_property": ["r²SCAN+U single point, 6 runs (spin-polarised): from 17 s (12 atoms, 108 k-points) to 37 s (24 atoms, 54 k-points) on 4 vCPUs (Intel Xeon), summing to 2.7 min.", "r²SCAN+U single point, 9 runs (24 atoms, spin-polarised): from 12 s to 29 s (both of those: 72 k-points) on 16 vCPUs (Intel Xeon), summing to 2.7 min.", "UppASD, classical Heisenberg Monte Carlo temperature scan with the model's ground state and spin waves (4 spins and 28 couplings per cell, supercells of some thousands of spins): 23 s on 16 vCPUs (AMD EPYC).", "Together these used 61 vCPU-minutes."]}}